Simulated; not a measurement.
{"formula": "BaCo6S8", "space_group": "R-3", "property": "magnetic ground state among collinear orders", "method": {"name": "r²SCAN", "program": "dft", "known_error": "On metals of V to Ni other than oxides and halides in our tests, it told rightly whether a magnet has a net moment or is an antiferromagnet in 82 of 96, made strong magnets' net moments 14% too large on average, and gave moments to 13 of 22 that have no magnetic order. Its competing phases and elements may have used any of our builds. Put on one zero, their energies agreed within 0.13 meV per atom in nine of ten, but about one magnetic run in fifty ended in another state."}, "notes": ["The moments are spins alone, and a site's is that within a sphere whose radius is about 0.4 of its atom's shortest bond.", "Plain r²SCAN's moments in the antiferromagnetic metals that we tested were about right where the measured ones are large, but 1 to 2 μB too high where those are about 2 μB or less. Plain r²SCAN also gives moments, small or large, to many metals that have no magnetic order.", "Without a U, r²SCAN can turn an insulating sulfide or selenide with moments into a metal, as r²SCAN did GaV₄S₈ in our tests, though most such metals had no gap in HSE06 either."], "caution": "Some of these results are doubtful; see the notes after them.", "structure": {"cell": {"a": 8.903, "c": 11.092}, "sites": [["Ba", "3a", 0, 0, 0], ["Co", "18f", 0.0132, 0.1984, 0.39], ["S", "6c", 0, 0, 0.2696], ["S", "18f", 0.0246, 0.298, 0.5805]], "relaxed_in": "r²SCAN", "starting_structure": "a calculated one from the Alexandria database"}, "values": {"magnetic_order": "antiferromagnetic", "kind_of_order_is_decided_in_this_method": true, "net_moment_μB_per_formula_unit": 0.0, "site_moments_μB": {"Co": [0.91, -0.91, 0.86, -0.86, 0.61, -0.61]}, "list_of_orders": [{"order": "the ground state's order (spins opposed in all of the Co–Co pairs at 2.87 Å, 2/3 at 2.96 Å, 2/3 at 2.98 Å and 1/3 at 4.30 Å)", "energy_meV_per_magnetic_atom": -40}, {"order": "spins opposed in all of the Co–Co pairs at 2.87 Å, 2/3 at 2.96 Å, 1/3 at 2.98 Å and 2/3 at 4.30 Å", "energy_meV_per_magnetic_atom": -21}, {"order": "spins opposed in all of the Co–Co pairs at 2.87 Å, none at 2.96 Å, all at 2.98 Å and none at 4.30 Å", "energy_meV_per_magnetic_atom": -17.6}, {"order": "spins opposed in all of the Co–Co pairs at 2.87 Å, none at 2.96 Å, none at 2.98 Å and all at 4.30 Å (0.5 μB on Co)", "energy_meV_per_magnetic_atom": -8.8}, {"order": "parallel spins (0.5 μB on Co)", "energy_meV_per_magnetic_atom": 0}]}, "ground_state": {"method": "r²SCAN", "program": "dft", "energy_above_hull_meV_per_atom": 132}, "notes_on_the_results": {"notes": ["By their coarse meshes of k-points, the list's energies can be several meV off.", "Spins are opposed in all of the Co–Co pairs at 2.87 Å and in 2/3 at 2.96 Å. The pairs that S bridges at over 140° are Co–S–Co at 4.30 Å (141°), 1/3 opposed.", "This is the lowest state found from 26 collinear starts. The list's distances and energies, per Co, are from rougher runs with fewer k-points, on one structure close to the final one. With the two compared states relaxed and with the full k-points, this state lies 16.7 meV per Co below parallel spins. The list leaves out further states, from +0.3 up.", "By our own fit to the orders' energies, the couplings compete. So a non-collinear order, which this search leaves out, is likely to be lower.", "In its magnetic order, a distortion strains the crystal by up to 0.4% and shifts atoms by up to 0.01 Å, which is averaged out in the structure that is given. Before that averaging, 2/3 of Co has 5 S at 2.18 to 2.30 Å and 1/3 has 5 S at 2.17 to 2.29 Å."]}}